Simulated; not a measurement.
{"formula": "Al2SbAs", "space_group": "P-4m2", "property": "point defect", "of": {"defect": "interstitial H"}, "method": {"name": "HSE06 supercell at one k-point, with the atoms relaxed from where r²SCAN+rVV10 left them after a search in PBEsol, and corrected for its size", "program": "VASP 6.6.1, with our DFT code for the band gap and the permittivities, and pydefect 0.10.1 for the correction", "known_error": "Hydrogen's levels were 0.09 eV from measured ones on average in eight semiconductors; those tests had no relaxation in the hybrid."}, "notes": ["Charges from +1 to −1 were calculated, in a supercell of 48 atoms whose images lie 11.1 Å apart. There, at one mean-value k-point, away from Γ, VASP relaxed 14 defect structures with PBEsol, and then, with r²SCAN+rVV10, the best at each charge that the defect held. A relaxation stops, often at its first step in the second functional, once it is predicted to gain under 4 meV more in the first or 8 meV in the second, and that gain is counted. One that runs out of steps may have up to 50 meV left. The size correction (after Kumagai and Oba) uses a static permittivity of 11.0 to 11.2 by axis.", "Only its likeliest places were calculated, so a lower one may have been missed. Only the nearest neighbours are listed, so longer bonds may be left out.", "The remaining notes are on the crystal's structure and ground state.", "Without spin–orbit coupling, a narrow gap in r²SCAN+rVV10 of a compound of Sb, Te, Hg or Tl can be too wide as well as too narrow.", "With spin–orbit coupling a gap in r²SCAN+rVV10 is usually too narrow, so it needn't be nearer the real one than the gap without."], "caution": "Some of these results are doubtful; see the notes after them.", "values": {"host_band_gap_eV": 1.38, "stable_charges": [1, -1], "transition_levels": [{"charges": "+1/-1", "above_valence_band_eV": 0.71, "below_conduction_band_eV": 0.67}]}, "structure": {"cell": {"a": 4.177, "c": 5.92}, "sites": [["Al", "2g", 0, 0.5, 0.2692], ["Sb", "1a", 0, 0, 0], ["As", "1c", 0.5, 0.5, 0.5]], "relaxed_in": "r²SCAN+rVV10", "starting_structure": "an ordered model of a disordered alloy, made by putting other elements into a structure from the Materials Project or the Crystallography Open Database and relaxing it with the learned potential PET-OMat"}, "ground_state": {"method": "r²SCAN+rVV10", "program": "our DFT code", "energy_above_hull_meV_per_atom": 37, "magnetic_order": "none"}, "repeats": [{"of": "the study of a defect in HSE06", "report": ["Our DFT code repeated one HSE06 run for each charge that counts, on the structure that was picked from VASP's runs, with its own PAW files. Counting from the valence-band top, it has (+1/−1) at 0.67 eV (0.71 eV). The defect's cost as H⁺ at the valence-band top is 1.25 eV (1.22 eV), and its emission peaks at 0.77 eV (0.77 eV). The band is 0.28 eV wide (0.29 eV) at 300 K, but that keeps the phonons' energy from VASP's forces. The light is that of the transition that was picked from VASP's levels, and its relaxation is 0.25 eV (0.26 eV). VASP's values are in brackets. The relaxations, the gap, the step from the supercell's k-point to the true valence-band top and the permittivity weren't repeated. Our DFT code's orbitals weren't examined, so VASP's runs decide which states count.", "The light's figures are only for information in both codes.", "The repeat doesn't remove any doubt that the notes give."], "run_times": {"this_calculation": ["Our DFT code, HSE06 single point, 6 runs (1 k-point): from 6 s (2 atoms, cell with vacuum) to 91 s (49 atoms, spin-polarised) on 16 vCPUs (AMD EPYC), summing to 4.3 min.", "pydefect, finite-size charge corrections, 3 runs: 2 s each on 4 vCPUs (AMD EPYC), summing to 6 s.", "Our DFT code, r²SCAN+rVV10 single point with band energies (4 atoms, 245 k-points, bands at 26 k-points): 8 s on 4 vCPUs (AMD EPYC).", "Together these used 71 vCPU-minutes."]}}], "notes_on_the_results": {"notes": ["VASP then relaxed the perfect cell and three of the defect's structures in HSE06, on the same lattice but without dispersion forces. The perfect cell's atoms moved by up to 0.01 Å, which gained 0.01 eV, and the defect's structures were given the same moves beforehand. The valence-band top is the perfect cell's highest level, moved by r²SCAN's step from its k-point to the true top. The gap of 1.38 eV is HSE06's by our DFT code on r²SCAN's structure, plus the 0.05 eV by which relaxing widened it at the cell's k-point. These values leave out spin–orbit coupling, which narrows the ground state's gap by 0.17 eV.", "With r²SCAN+rVV10, VASP also ran the states that are stable or nearly so in a larger supercell, of 96 atoms whose images lie 14.5 Å apart, but at a charge of 0, a carrier that was held in the first cell didn't stay localised there. So they all keep the first cell's energies, of which that state's is less sure than usual.", "As the Fermi level rises through the gap, the defect's charge goes from +1 to −1. (+1/−1) lies 0.71 eV above the valence-band top and 0.67 eV below the conduction-band bottom. It takes more than one electron at once (negative U), and there the charge 0 lies 0.36 eV higher.", "Counting from the valence-band top, the study from r²SCAN+rVV10's energies, in HSE06's gap of 1.33 eV on r²SCAN's structure, has (+1/−1) at 0.56 eV.", "At a charge of +1, it has 1 As at 1.55 Å. At a charge of −1, it has 1 Al at 1.78 Å.", "The defect's own relaxation in HSE06 gained 0.02 eV at +1, 0.01 eV at 0 and 0.01 eV at −1.", "From H₂ gas at 1000 K and 1 bar, whatever else that would form, H⁺ costs 1.22 eV with the Fermi level at the valence-band top.", "The following capture's numbers are only for information, and aren't settled, since one of its two states isn't counted as stable. At a charge of 0 the defect can capture an electron from the conduction-band bottom, which frees 1.03 eV. The atoms then move, by 7.1 amu^½ Å in mass-weighted distance, and give 0.26 eV to phonons, so the emission peaks at 0.77 eV. Of that relaxation, 0.03 eV is the correction for the cell's size, mostly for the ions' polarisation beyond it. The motion and its forces are only those within the cell. By the forces that set off that motion, the phonons' mean energy is 34 meV, and so the Huang–Rhys factor is 7.6. That makes the band 0.22 eV wide at half its height in the cold, and 0.29 eV at 300 K. The two states' parabolas cross 0.57 eV up, which is the classical barrier to capture without light. Any error in HSE06's gap passes into these energies. This capture is at the level (0/−1), 0.35 eV above the valence-band top and 1.03 eV below the conduction-band bottom. That isn't among the levels above, since the state at a charge of 0 misses being stable by 0.36 eV where it comes nearest. In that state, with one unpaired electron and 71% of the atoms' spin on three Sb, it has 2 Al at 1.81 to 1.84 Å."]}, "run_times": {"this_property": ["Our DFT code, r²SCAN single point, 2 runs (4 atoms): 5 s (96 k-points) and 9 s (392 k-points) on 4 vCPUs (AMD EPYC).", "Our DFT code, r²SCAN single point with band energies, 3 runs (4 atoms): from 5 s (96 k-points, bands at 78 k-points) to 5 s (245 k-points, bands at 4 k-points) on 4 vCPUs (AMD EPYC), summing to 15 s.", "Our DFT code, HSE06 single point with band energies (4 atoms, 245 k-points, bands at 4 k-points): 29 s on 16 vCPUs (AMD EPYC).", "Our DFT code, r²SCAN DFPT Γ-point phonons, permittivity and Born charges with their ground state (4 atoms, 216 k-points, 1,000-point k-mesh for the density and further k-points of its own for the field's response): 54 s on 4 vCPUs (AMD EPYC).", "pydefect, finite-size charge corrections, 20 runs: 2 to 3 s each on 4 vCPUs, summing to 43 s.", "Its runs, timed or not, include those on the perfect crystal, and the semilocal search for the defect's structures."]}}